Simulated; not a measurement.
{"formula": "BaYGaS4", "space_group": "P2_1/m", "property": "lattice thermal conductivity", "of": {"temperature_K": 300}, "method": {"name": "harmonic phonons by finite displacements in r²SCAN+rVV10", "program": "Our DFT code for the forces and phonopy 4.13 for the interpolation, with our own scripts for the force constants and sums", "known_error": "In our tests of r²SCAN, 11 of 136 crystals with a measured structure had an imaginary mode, and in 7 crystals whose lowest mode was at 20i to 73i cm⁻¹, VASP's lay within 9 cm⁻¹ of it."}, "notes": ["The remaining notes are on the crystal's structure and ground state.", "The gap in r²SCAN+rVV10 is typically 20 to 30% too narrow, by our tests."], "caution": "Some of these results are doubtful; see the notes after them.", "structure": {"cell": {"a": 6.471, "b": 6.64, "c": 8.386, "beta": 107.94}, "sites": [["Ba", "2e", 0.2484, 0.25, 0.4388], ["Y", "2e", 0.2754, 0.25, 0.946], ["Ga", "2e", 0.7292, 0.25, 0.8237], ["S", "2e", 0.924, 0.25, 0.644], ["S", "2e", 0.9484, 0.25, 0.0868], ["S", "4f", 0.4895, 0.508, 0.7811]], "relaxed_in": "r²SCAN+rVV10", "starting_structure": "a calculated one from the Alexandria database"}, "values": {"conductivity_W_per_m_K": null}, "ground_state": {"method": "r²SCAN+rVV10", "program": "our DFT code", "energy_above_hull_meV_per_atom": 58, "magnetic_order": "none"}, "notes_on_the_results": {"notes": ["No conductivity was calculated, since the Boltzmann equation needs every phonon to be real.", "There are imaginary modes at 4 of the 8 wavevectors that were calculated. The lowest calculated mode is 80i cm⁻¹ at Γ. It has 82% of its kinetic energy on S and 17% on Y, and moves the atoms mostly along b. S moves furthest. So the crystal would distort at 0 K, unless zero-point motion prevents it. Heat can make such a structure stable, which harmonic phonons can't show."]}, "run_times": {"this_property": ["Our DFT code, r²SCAN+rVV10 single point, 110 runs: from 6 s (14 atoms, 96 k-points) to 51 s (28 atoms, 48 k-points) on 16 vCPUs, summing to 38 min.", "Our DFT code, r²SCAN DFPT permittivity and Born charges with their ground state (14 atoms, 48 k-points, further k-points of its own for the field's response): 24 s on 16 vCPUs (AMD EPYC).", "phonopy, phonon spectrum and thermal properties from given force constants (14 atoms): 8 s on 4 vCPUs (Intel Xeon).", "phonopy, phonon density of states from given force constants (14 atoms): 3 s on 4 vCPUs (Intel Xeon).", "Together these used 10 vCPU-hours."]}}